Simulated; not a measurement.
{"formula": "Cs2VF6", "space_group": "Cmcm", "property": "a calculation that gave no result", "of": {"calculation": "the phonons' Boltzmann equation", "settings": {"functional": "r2SCAN+U", "temperature": 300, "grain": 100}}, "method": {"name": "the phonons' Boltzmann equation, for the crystal as relaxed in r²SCAN+U (U = 1 eV on V)", "program": "dft"}, "notes": ["Those differ slightly, which adds to the error of any difference between the runs, and can by itself fail a check.", "The remaining notes are on the crystal's structure and ground state.", "In our tests on five chlorides and bromides, the gap in r²SCAN with a U was up to 1.5 eV too narrow. We have tested no fluoride, whose gap may be several eV too narrow.", "r²SCAN+U can choose the wrong magnetic order, or give one to a crystal that really has none.", "A U can give moments to a compound with one d electron that really has none, as it does the metal SrVO₃, and VO₂, whose ions really pair."], "caution": "Some of these results are doubtful; see the notes after them.", "structure": {"cell": {"a": 6.189, "b": 14.61, "c": 7.274}, "sites": [["Cs", "4c", 0, 0.0462, 0.25], ["Cs", "4c", 0, 0.7283, 0.25], ["V", "4c", 0, 0.3854, 0.25], ["F", "4c", 0, 0.2596, 0.25], ["F", "4c", 0, 0.5074, 0.25], ["F", "16h", 0.2182, 0.3823, 0.0708]], "relaxed_in": "r²SCAN+U (U = 1 eV on V)", "starting_structure": "a calculated one from the Materials Project"}, "ground_state": {"method": "r²SCAN+U", "program": "dft", "energy_above_hull_meV_per_atom": 0, "magnetic_order": "ferromagnetic", "kind_of_order_is_decided_in_this_method": false}, "notes_on_the_results": {"notes": ["The conductivity isn't settled, since the fitted force constants miss the harmonic forces by 5.6%, where the limit is 5%. That is a failure of the fit, which in a magnet or a metal can come of the electrons changing their state as the atoms move.", "The remaining notes are on the crystal's structure and ground state.", "The magnetic order is undecided, since the lowest states are too close to rank with confidence."]}, "run_times": {"this_calculation": ["Drawing of randomly displaced supercells: 2 s on 4 vCPUs (AMD EPYC).", "r²SCAN+U single point, 47 runs (spin-polarised): from 35 s (54 atoms, 2×2×2 k-mesh) to 9.7 min (90 atoms, 18 k-points) on 16 vCPUs, summing to 1.8 h.", "r²SCAN+U single point, 24 runs (spin-polarised): from 75 s to 12 min (both of those: 54 atoms, 2×2×2 k-mesh) on 4 vCPUs, summing to 1.8 h.", "r²SCAN+U single point, 10 runs (spin-polarised): from 5 s (90 atoms, 4 k-points) to 14 s (90 atoms, 6 k-points) on one H100 GPU, summing to 68 s.", "r²SCAN+U single point, with its SCF unconverged (90 atoms, 4 k-points, spin-polarised): 5.2 min on 16 vCPUs (AMD EPYC 9R45).", "r²SCAN+U single point (90 atoms, 4 k-points, spin-polarised): 2.5 min on one H100 GPU.", "PBEsol+U single point, 5 runs (18 atoms, spin-polarised): from 6 s (3×3×3 k-mesh, light settings) to 22 s (120 k-points) on 4 vCPUs (Intel Xeon 6975P-C), summing to 64 s.", "PBEsol+U search for the lowest filling of the orbitals, 2 runs (18 atoms, 10 k-points, spin-polarised, light settings): 6 to 60 s each on 4 vCPUs.", "PBEsol+U relaxation (18 atoms, 36 k-points, spin-polarised, 6 steps): 64 s on 4 vCPUs (Intel Xeon Platinum 8259CL).", "PBEsol+U single point with band energies, 2 runs (18 atoms, 120 k-points, spin-polarised): 35 s (bands at 16 k-points) and 81 s (bands at 49 k-points) on 4 vCPUs (Intel Xeon).", "PBEsol+U DFPT permittivity and Born charges with their ground state (18 atoms, 96 k-points, 384-point k-mesh for the field's response in a reduced basis, spin-polarised): 2.9 min on one H100 GPU.", "phono3py, harmonic phonons, after a fit of force constants to given forces (18 atoms, 378 q-points): 49 s on 16 vCPUs (AMD EPYC).", "Together these used 38 vCPU-hours and 6.5 min of an H100."]}}